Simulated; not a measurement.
{"formula": "CaHf4Rh5", "space_group": "P4/mmm", "property": "optical response and colour of a metal", "method": {"name": "r²SCAN", "program": "dft", "known_error": "In our tests on 21 metals, its reflectance near 633 nm missed the measured one by 4 percentage points in the median, but by 19 to 28 in copper, TiN and AuAl₂, and in an earlier test by 38 in VN."}, "notes": ["The spectrum is that of independent particles, without local fields or spin–orbit coupling. The free electrons' damping isn't calculated, but taken as 0.1 eV. The transitions between bands are smeared by 0.1 eV, and their lifetimes, which would smooth peaks and dips, are left out.", "A reflectance is a flat surface's at normal incidence, and the colour is that of its mirror reflection in daylight. They and ε are means over polarisations. The film is free-standing and has that mean ε, and the sunlight is AM1.5G. The sphere is far smaller than the wavelength, and a value for a range is a mean over photon energy. The dip is the lowest clear local minimum from 390 to 750 nm, and its place is only rough.", "The lowest plasmon is taken as the first energy at which ε₁ rises through zero with an ε₂ under 2, or under 5 if that zero is sharp. The strongest peak of energy loss can lie far higher. Over 8 eV ε₁ often grazes zero, so the plasmon can be many eV wide, and another zero could have counted. Its energy hasn't been tested against measurement."], "values": {"unscreened_plasma_energy_of_free_electrons_eV": 4.4, "least_unscreened_plasma_energy_over_polarisations_eV": 3.56, "polarisation_of_plasmon_and_onset": "across c", "lowest_plasmon_eV": 12.0, "interband_onset_eV": null, "reflectance_percent": {"450 nm": 33, "550 nm": 37, "633 nm": 50, "650 nm": 51}, "permittivity_at_633_nm": {"ε1": -2.9, "ε2": 11}, "dip_in_reflectance": {"wavelength_nm": 450, "reflectance_percent": 33}, "interband_ε2": {"0.5 eV": 98, "0.75 eV": 56, "1 eV": 27, "1.25 eV": 15, "1.5 eV": 14, "2 eV": 9.9, "3 eV": 9.9, "5 eV": 11}, "plasmonic_quality_−ε1/ε2_at_633_nm": 0.27, "colour_CIELAB": {"L*": 69, "a*": 9, "b*": 7, "C*": 12}, "sunlight_absorbed_by_an_opaque_piece_percent": 43, "daylight_through_a_10_nm_film_percent": 45, "width_of_hyperbolic_range_eV": 0.0, "absorption_of_a_small_sphere_in_water_um2_per_um3": {"400 to 700 nm": 19, "700 to 1350 nm": 7.3}, "mean_interband_ε2_from_800_to_2500_nm": 38}, "structure": {"cell": {"a": 3.25, "c": 17.067}, "sites": [["Ca", "1a", 0, 0, 0], ["Hf", "2g", 0, 0, 0.2093], ["Hf", "2g", 0, 0, 0.4041], ["Rh", "1d", 0.5, 0.5, 0.5], ["Rh", "2h", 0.5, 0.5, 0.1285], ["Rh", "2h", 0.5, 0.5, 0.3132]], "relaxed_in": "r²SCAN", "starting_structure": "a calculated one from the Alexandria database"}, "ground_state": {"method": "r²SCAN", "program": "dft", "energy_above_hull_meV_per_atom": 23, "magnetic_order": "none"}, "notes_on_the_results": {"notes": ["The free electrons' plasma energy is 4.40 eV (4.8 across c and 3.6 along c). The plasmon is given for light polarised across c, where the crystal conducts best. That polarisation's ε₁ first rises through zero at 2.24 eV, but with an ε₂ of 8.9 that is too damped to count as a plasmon. The lowest zero that is sharp, or has little loss, is the plasmon at 12.00 eV.", "Up to 8 eV, the mean ε₂ of the transitions between bands has a local peak of 15 at 4.4 eV. For light polarised across c, the ε₂ of the transitions between bands is already over 1 at 0.3 eV, the lowest energy that is looked at, so no onset is given. A clear window, in which it stays under 1 just above the plasmon, is looked for only where the plasmon lies under 5 eV.", "At 633 nm, depending on the polarisation, it reflects 51% across c and 48% along c, a contrast of 3 points.", "Between 0.5 and 5 eV, a small sphere of it in water absorbs with its most prominent peak at 2.16 eV, where its cross-section for each volume is 24 μm² per μm³ and ε is 0.29 + 7.0i for the polarisation that absorbs most. By 5 eV that cross-section has risen further, to 44. The sphere's plasmon needs ε₁ near −3.5 and a small ε₂.", "From 4.54 eV to 5.17 eV, ε₁ is negative for one polarisation and positive for another, and that is the widest of several such stretches. But to count as hyperbolic it has to be larger in size than ε₂ in both, and no such range is 0.05 eV wide. Within that stretch it comes nearest at 4.95 eV, where ε is −0.72 + 11i across c and 0.68 + 11i along c."]}, "run_times": {"this_property": ["r²SCAN single point with independent-particle optics (10 atoms, 507 k-points, 207 bands, k·p interpolation between the k-points): 3.4 min on 4 vCPUs (AMD EPYC)."]}}